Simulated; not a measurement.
{"formula": "AlPS4", "space_group": "P222", "property": "orbital make-up of the electronic states", "method": {"name": "r²SCAN+rVV10, with Löwdin's projections of the states", "program": "our DFT code", "known_error": "In our tests on 61 crystals, our DFT code and VASP agreed within 0.05 eV on a centre and 1 point on a share nine times in ten, but another choice of orbitals often changes a share by 10 to 60% of itself, and typically moves a centre by 0.1 eV, or by 0.3 for an early metal's d and 0.7 for a metal's p."}, "notes": ["Our DFT code projects the states on free atoms' orbitals, made orthogonal by Löwdin's method, and our own script averages over energy, so counts and shares are approximate.", "A shell's centre is the mean energy of the middle 80% of its filled states, over all its element's atoms, and its marks are the means around their 10% and 90% points. Its count includes its share of the bonds, so a formally empty shell has one too.", "Energies are from the valence-band top, and states are counted down to −17 eV. A shell may have gaps between its marks, so its centre is a mean and needn't be a level. Weight in a distant band can pull a mark far out, and the centre too.", "The shares of the highest filled and the lowest empty state are means over any states that are degenerate with them. Those within 0.3 eV can differ, since a flatter band nearby can outweigh that state.", "The remaining notes are on the crystal's structure and ground state.", "A real form can lie above another if it is made at high pressure or temperature. DFT can also misrank two forms, as r²SCAN puts rutile above anatase, and hcp Co above bcc.", "The gap in r²SCAN+rVV10 is typically 20 to 30% too narrow, by our tests."], "caution": "Some of these results are doubtful; see the notes after them.", "values": {"filled_shells": {"Al 3p": {"electrons_per_atom": 1.6, "centre_eV": null, "lower_mark_eV": null, "upper_mark_eV": -1.8}, "P 3p": {"electrons_per_atom": 2.8, "centre_eV": null, "lower_mark_eV": null, "upper_mark_eV": -4.4}, "S 3p": {"electrons_per_atom": 4.5, "centre_eV": -2.57, "lower_mark_eV": -5.8, "upper_mark_eV": -0.7}}, "shares_within_0.3_eV_of_the_valence_band_top_percent": {"S 3p": 98, "the rest": 2}, "shares_within_0.3_eV_of_the_conduction_band_bottom_percent": {"S 3p": 49, "Al 3p": 7, "P 3p": 3, "the rest": 41}, "shares_of_the_highest_filled_state_percent": {"S 3p": 99, "the rest": 1}, "shares_of_the_lowest_empty_state_percent": {"S 3p": 49, "Al 3p": 7, "P 3p": 2, "the rest": 41}}, "structure": {"cell": {"a": 5.639, "b": 5.643, "c": 9.51}, "sites": [["Al", "1a", 0, 0, 0], ["Al", "1f", 0.5, 0, 0.5], ["P", "1b", 0.5, 0, 0], ["P", "1h", 0.5, 0.5, 0.5], ["S", "4u", 0.275, 0.2076, 0.8816], ["S", "4u", 0.2889, 0.2761, 0.3838]], "relaxed_in": "r²SCAN+rVV10", "starting_structure": "a measured one from the Crystallography Open Database"}, "ground_state": {"method": "r²SCAN+rVV10", "program": "our DFT code", "energy_above_hull_meV_per_atom": 23, "magnetic_order": "none"}, "notes_on_the_results": {"notes": ["Part of Al 3p lies far down, among the s bands, which pull its lower mark down to −14.7 eV, and can pull its centre too, which comes out at −6.61 eV, so neither is given as a value.", "Part of P 3p lies far down, among the s bands, which pull its lower mark down to −13.3 eV, and can pull its centre too, which comes out at −7.60 eV, so neither is given as a value.", "The rest of the states lies in shells that aren't named, such as most elements' outer s, or in no orbital, as between the atoms. At the conduction-band bottom it is so large that the named shells are a poor description.", "The remaining notes are on the crystal's structure and ground state.", "Its volume ends 5% larger than in the measured structure from which it began, which is beyond the usual error.", "The crystal lies 23 meV per atom above another structure of this formula, one built by analogy with a form of GaPS₄, in space group P2_1/c."]}, "run_times": {"this_property": ["Our DFT code, r²SCAN+rVV10 single point with density of states (12 atoms, 75 k-points, 600-point k-mesh for the density of states): 25 s on 16 vCPUs (AMD EPYC)."]}}